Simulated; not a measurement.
{"formula": "Zr2Pt9Cu", "space_group": "P4/mmm", "property": "optical response and colour of a metal", "method": {"name": "r²SCAN", "program": "dft", "known_error": "In our tests on 21 metals, its reflectance near 633 nm missed the measured one by 4 percentage points in the median, but by 19 to 28 in copper, TiN and AuAl₂, and in an earlier test by 38 in VN."}, "notes": ["The spectrum is that of independent particles, without local fields or spin–orbit coupling. The free electrons' damping isn't calculated, but taken as 0.1 eV. The transitions between bands are smeared by 0.1 eV, and their lifetimes, which would smooth peaks and dips, are left out.", "A reflectance is a flat surface's at normal incidence, and the colour is that of its mirror reflection in daylight. They and ε are means over polarisations. The film is free-standing and has that mean ε, and the sunlight is AM1.5G. The sphere is far smaller than the wavelength, and a value for a range is a mean over photon energy.", "The lowest plasmon is taken as the first energy at which ε₁ rises through zero with an ε₂ under 2, or under 5 if that zero is sharp."], "values": {"unscreened_plasma_energy_of_free_electrons_eV": 4.07, "least_unscreened_plasma_energy_over_polarisations_eV": 3.57, "polarisation_of_plasmon_and_onset": "across c", "lowest_plasmon_eV": null, "interband_onset_eV": null, "reflectance_percent": {"450 nm": 60, "550 nm": 61, "633 nm": 61, "650 nm": 62}, "permittivity_at_633_nm": {"ε1": 5.2, "ε2": 38}, "interband_ε2": {"0.5 eV": 51, "0.75 eV": 32, "1 eV": 26, "1.25 eV": 22, "1.5 eV": 30, "2 eV": 36, "3 eV": 19, "5 eV": 9.4}, "colour_CIELAB": {"L*": 83, "a*": -3, "b*": 2, "C*": 3}, "sunlight_absorbed_by_an_opaque_piece_percent": 40, "daylight_through_a_10_nm_film_percent": 11, "width_of_hyperbolic_range_eV": 0.0, "absorption_of_a_small_sphere_in_water_um2_per_um3": {"400 to 700 nm": 9.9, "700 to 1350 nm": 3.5}, "mean_interband_ε2_from_800_to_2500_nm": 30}, "structure": {"cell": {"a": 3.985, "c": 11.833}, "sites": [["Zr", "2g", 0, 0, 0.3245], ["Pt", "1c", 0.5, 0.5, 0], ["Pt", "2e", 0, 0.5, 0.5], ["Pt", "2h", 0.5, 0.5, 0.3305], ["Pt", "4i", 0, 0.5, 0.1601], ["Cu", "1a", 0, 0, 0]], "relaxed_in": "r²SCAN", "starting_structure": "a calculated one from the Alexandria database"}, "ground_state": {"method": "r²SCAN", "program": "dft", "energy_above_hull_meV_per_atom": 5, "magnetic_order": "none"}, "notes_on_the_results": {"notes": ["The free electrons' plasma energy is 4.07 eV (4.3 across c and 3.6 along c). The plasmon is given for light polarised across c, where the crystal conducts best. That polarisation's ε₁ first rises through zero at 0.95 eV, but with an ε₂ of 26 that is too damped to count as a plasmon. That polarisation has no plasmon up to 24 eV.", "Up to 8 eV, the mean ε₂ of the transitions between bands has a local peak of 42 at 1.8 eV. For light polarised across c, the ε₂ of the transitions between bands is already over 1 at 0.3 eV, the lowest energy that is looked at, so no onset is given.", "At 633 nm, depending on the polarisation, it reflects 60% across c and 64% along c, a contrast of 4 points.", "The absorption of a small sphere of it in water has no strong, clear peak between 0.5 and 5 eV, but rises to 53 μm² per μm³ by 5 eV. The sphere's plasmon needs ε₁ near −3.5 and a small ε₂.", "From 0.65 eV to 0.95 eV, ε₁ is negative for one polarisation and positive for another. But to count as hyperbolic it has to be larger in size than ε₂ in both, and no such range is 0.05 eV wide. Within that stretch it comes nearest at 0.76 eV, where ε is −19 + 33i across c and 11 + 42i along c."]}, "run_times": {"this_property": ["r²SCAN single point with independent-particle optics (12 atoms, 324 k-points, 162-point k-mesh for the optics, 216 bands, k·p interpolation between the k-points): 2.7 min on 4 vCPUs (AMD EPYC)."]}}